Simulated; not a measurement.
{"subject": "2H-MoS₂ with Te on 1% of the S sites (3.7×10²⁰ cm⁻³)", "series": ["Dopants on 1% of the S sites of 2H-MoS₂ (3.7×10²⁰ cm⁻³)", "Te on S in 2H-MoS₂"], "host": {"name": "2H-MoS₂", "space_group": "P6_3/mmc", "conventional_vectors_ang": {"a": [3.173, 0.0, 0.0], "b": [-1.587, 2.748, 0.0], "c": [0.0, 0.0, 12.436]}, "about": "Its lattice was relaxed beforehand in our DFT code, with r²SCAN+rVV10. It's the bulk layered crystal, and not a monolayer. Where the cell has several layers, only one holds a dopant.", "conduction_edge_at": "0.53 of the way from Γ to K", "valence_edge_at": "Γ"}, "cell": {"about": "One neutral dopant in a periodic cell with the undoped lattice, so the dopants form an ordered array, all of them substitutional, with no pairs, clusters or compensating defects. It doesn't show whether so much can be dissolved, or how much of it would be active in a real sample. In particular, one neutral dopant can't form a negative DX centre by taking another's electron.", "formula": "Mo50S99Te", "nearest_dopants_apart_ang": 12.4, "vectors_ang": [[0.0, 0.0, -12.436], [7.933, -13.74, 0.0], [-7.933, -13.74, 0.0]]}, "structure": {"method": "r²SCAN+rVV10 in VASP 6.6.1 (our patched build), on a k-mesh of 3×3×3, through Γ, with our own optimiser. PBEsol first relaxed 6 starts with no symmetry in a cell of 72 atoms: the dopant on its site, with its neighbours moved out or in, with a bond broken in either of two ways, and shaken. r²SCAN+rVV10 then relaxed the lowest few there, each with the symmetry that it nearly had, and the best once more with no symmetry and a bond stretched. The lowest, and up to three others that might be lower at this concentration, were then relaxed in this cell. A form with less symmetry is taken only if it's lower by about 0.03 eV. In r²SCAN+rVV10, a dopant whose valence differs from the replaced atom's began with a moment, and unless one is given lost it, or was lower without it. A hybrid's own relaxation, which wasn't run, might trap a carrier that this leaves free.", "site": "S site, beside 3 Mo", "point_group": "3m", "keeps_the_site's_symmetry": true, "dopant's_move_ang": 0.36, "bonds_ang": ["Mo 2.688", "Mo 2.688", "Mo 2.688"], "the_replaced_atom's_bonds_ang": ["Mo 2.405", "Mo 2.405", "Mo 2.405"], "atoms_near_the_dopant_ang": ["Te 0.000 0.000 0.000", "Mo 0.000 1.878 1.922", "Mo -1.627 -0.939 1.922", "Mo 1.627 -0.939 1.922", "S -1.603 -2.775 0.370", "S 1.602 2.776 0.370", "S 1.603 -2.775 0.370", "S 3.205 0.000 0.370", "S -1.602 2.776 0.370", "S -3.205 0.000 0.370", "S 0.000 1.844 -2.780", "S -1.597 -0.922 -2.780", "S 1.597 -0.922 -2.780", "S 0.000 0.000 3.421", "Mo 0.000 -3.673 1.926", "Mo 3.181 1.836 1.926", "Mo -3.181 1.836 1.926"]}, "lattice_strain": {"method": "r²SCAN+rVV10 in VASP 6.6.1 (our patched build): the doped cell's stress, less the undoped cell's and corrected for the plane waves' cutoff and the forces left on its atoms, over the host's stiffness. This is the strain that would free the cell, to first order, averaged over the dopant's orientations. It includes the free carriers' own effect. The bands below are at the undoped lattice, and the gap's further change is the undoped host's under this strain, in r²SCAN+rVV10.", "known_error": "Against measured lattices, for 17 dopants in Si, Ge, diamond, GaAs, GaSb and two oxides, the median error in the strain over the dopants' density was 0.25 Å³, or 9%, with every sign right, which passed our check. In those oxides, Nb's in SrTiO₃ was 1% too large, and Sn's in In₂O₃ 37% too small. It has no layered host.", "mean_linear_strain_percent": 0.19, "by_axis_percent": {"across c": 0.093, "along c": 0.383}, "linear_strain_over_the_dopants'_density_ang3": 5.14, "gap's_further_change_eV": 0.019}, "bands": {"method": "Each method is a self-consistent run in VASP 6.6.1 (our patched build) on the structure above, with a Gaussian smearing of 0.08 eV and no spin–orbit coupling. Our own script unfolds its orbitals by projecting them on the host's Bloch states. A doped cell's band edge is where most of the weight of the host's edge state has gone, so the dopant's own states may lie in the gap beyond it. Where the dopant splits degenerate states, an edge or valley is the mean of those that fold onto one k-point of the cell. Changes are from the same cell with no dopant, and an edge's own shift is against the mean potential at the cores of the host's atoms beyond the dopant's neighbours. A share on an atom is that of the weight within all the atoms' spheres. Carriers count as free where over half of their orbital (or 35%, if that gives a whole number of them) lies on the host's few states nearest the edge, or nearly all on its nearest dozen, and the edge itself holds some. Two filled orbitals that share one such state evenly count as one. The plane waves reach 330 eV, with the PAW files Mo_sv, S_GW and Te_GW. The array folds host states near the conduction edge onto each other, and the dopant's self-consistent potential mixes them. The scattering potential is the root-mean-square matrix element between those that first become nearly level, about 0.01 eV from the edge and 0.79 Å⁻¹ apart, times the cell's volume. Where a second band is nearly level at the same wavevector, the mean includes the element with it too, which may be zero by symmetry. In the Born approximation the rate of scattering between them goes as its square. It isn't a mobility, and says nothing of scattering between other states. It's left out where the dopant mixes them strongly with further levels.", "known_error": "It missed our check on the differences between one host's dopants. In our tests on F in ZnO and Al in Si, a cutoff of 620 eV with finer grids moved the meta-GGAs' change of gap, Fermi level and mass by at most 1%. For Al in 54 atoms of Si, a finer k-mesh moved HSE06's by 3%, 1% and under 1%. The array's shape matters. For 147 dopants in two shapes of cell, scaled to one concentration, r²SCAN's change of gap differed by a median of 0.012 eV (28% of it), and for one in ten by over 0.04 eV, or more than its own size.", "r²SCAN, a meta-GGA": {"k_mesh": "3×3×3, through Γ", "spin": "It was run without spin.", "outcome": "It gives no free carriers.", "undoped_gap_eV": 1.03, "gap_change_eV": -0.017, "conduction_edge": {"shift_eV": -0.015, "weight_kept_percent": 98, "on_the_dopant_percent": 0.8}, "valence_edge": {"shift_eV": 0.003, "weight_kept_percent": 100, "on_the_dopant_percent": 0.3}, "gap_between_the_cell's_filled_and_empty_bands_at_the_k_points_run_eV": 1.012, "next_valleys": [{"band": "conduction", "at": "K", "from_the_edge_when_undoped_eV": 0.064, "change_eV": 0.023}], "conduction_band_at_the_level_that_one_electron_for_each_dopant_would_reach": {"slope_over_the_undoped_band's": 1.02, "at_each_pair_of_k_points": [1.02, 1.02], "with_only_the_seven_nearest_put_down_to_the_array": 1.02, "with_the_array's_own_slowing": 1.02, "weight_kept_percent": 98, "on_the_dopant_percent": 0.8, "mostly_in_its_shell": "p", "on_the_replaced_atom_when_undoped_percent": 0.3}, "scattering_potential_for_electrons_eV_ang3": 2.0}, "TASK, a meta-GGA made for band gaps": {"k_mesh": "3×3×3, through Γ", "spin": "It was run without spin.", "outcome": "It gives no free carriers.", "undoped_gap_eV": 1.226, "gap_change_eV": -0.019, "conduction_edge": {"shift_eV": -0.015, "weight_kept_percent": 98, "on_the_dopant_percent": 0.8}, "valence_edge": {"shift_eV": 0.004, "weight_kept_percent": 100, "on_the_dopant_percent": 0.3}, "gap_between_the_cell's_filled_and_empty_bands_at_the_k_points_run_eV": 1.122, "next_valleys": [{"band": "conduction", "at": "K", "from_the_edge_when_undoped_eV": -0.072, "change_eV": 0.027}], "conduction_band_at_the_level_that_one_electron_for_each_dopant_would_reach": {"slope_over_the_undoped_band's": 1.04, "at_each_pair_of_k_points": [1.02, 1.06], "with_only_the_seven_nearest_put_down_to_the_array": 1.04, "with_the_array's_own_slowing": 1.02, "weight_kept_percent": 96, "on_the_dopant_percent": 0.8, "mostly_in_its_shell": "p", "on_the_replaced_atom_when_undoped_percent": 0.3}, "scattering_potential_for_electrons_eV_ang3": 2.0, "notes": ["The cell's own gap is narrower than that between these edges, since other states lie between them.", "In this method the undoped conduction band has another state 0.07 eV further into the gap than the edge that is followed, and so a narrower gap than is given."]}, "LAK, a meta-GGA made for gaps and bonding": {"k_mesh": "3×3×3, through Γ", "spin": "It was run without spin.", "outcome": "It gives no free carriers.", "undoped_gap_eV": 1.08, "gap_change_eV": -0.016, "conduction_edge": {"shift_eV": -0.013, "weight_kept_percent": 98, "on_the_dopant_percent": 0.7}, "valence_edge": {"shift_eV": 0.003, "weight_kept_percent": 100, "on_the_dopant_percent": 0.3}, "gap_between_the_cell's_filled_and_empty_bands_at_the_k_points_run_eV": 1.064, "next_valleys": [{"band": "conduction", "at": "K", "from_the_edge_when_undoped_eV": 0.038, "change_eV": 0.024}], "conduction_band_at_the_level_that_one_electron_for_each_dopant_would_reach": {"slope_over_the_undoped_band's": 1.02, "at_each_pair_of_k_points": [1.01, 1.02], "with_only_the_seven_nearest_put_down_to_the_array": 1.02, "with_the_array's_own_slowing": 1.02, "weight_kept_percent": 98, "on_the_dopant_percent": 0.7, "mostly_in_its_shell": "p", "on_the_replaced_atom_when_undoped_percent": 0.3}, "scattering_potential_for_electrons_eV_ang3": 3.0}, "no_result": {"HSE06": "It wasn't run in this cell."}, "agreement": "The methods agree on the number of free carriers. At the undoped lattice the gap narrows in r²SCAN, TASK and LAK."}, "run_times": ["PBEsol relaxation of a doped cell in VASP, 6 runs (72 atoms): 615 to 1,253 s each on 8 vCPUs (Intel Xeon).", "r²SCAN+rVV10 relaxation of a doped cell in VASP, 3 runs (72 to 150 atoms): 972 to 3,024 s each on 32 vCPUs (AMD EPYC, Intel Xeon).", "r²SCAN bands of the doped cell in VASP (150 atoms): 3,498 s on 32 vCPUs (AMD EPYC).", "r²SCAN bands of the undoped cell in VASP (150 atoms): 2,650 s on 32 vCPUs (AMD EPYC).", "TASK bands of the doped cell in VASP (150 atoms): 2,932 s on 32 vCPUs (Intel Xeon).", "TASK bands of the undoped cell in VASP (150 atoms): 2,311 s on 32 vCPUs (Intel Xeon).", "LAK bands of the doped cell in VASP (150 atoms): 3,591 s on 32 vCPUs (AMD EPYC).", "LAK bands of the undoped cell in VASP (150 atoms): 1,501 s on 32 vCPUs (Intel Xeon).", "r²SCAN+rVV10 stress of the doped cell in VASP (150 atoms): 3,534 s on 32 vCPUs (Intel Xeon).", "r²SCAN+rVV10 stress of the undoped cell in VASP (150 atoms): 3,238 s on 32 vCPUs (AMD EPYC)."]}